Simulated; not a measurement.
{"formula": "Hf4C3S", "space_group": "P6_3/mmc", "property": "plasma frequency and Fermi velocity", "method": {"name": "r²SCAN", "program": "The DFT code and BoltzTraP2 26.3.1", "known_error": "In our tests on 28 metals, its plasma frequencies missed the measured ones by 13% in the median and were mostly too high, most of all in the magnets Fe and FeSn, at 1.7 and 2.6 times the measured."}, "notes": ["BoltzTraP2 interpolated the bands from 588 irreducible k-points. The sums over the Fermi surface are at 300 K, without spin–orbit coupling. The plasma frequency is Drude's, unscreened. All electrons are taken to have one mean free path λ, which isn't calculated. Correlations that make electrons heavier are left out."], "structure": {"cell": {"a": 3.34, "c": 22.684}, "sites": [["Hf", "4e", 0, 0, 0.1686], ["Hf", "4f", "1/3", "2/3", 0.0561], ["C", "2a", 0, 0, 0], ["C", "4f", "1/3", "2/3", 0.6193], ["S", "2c", "1/3", "2/3", 0.25]], "relaxed_in": "r²SCAN", "starting_structure": "a calculated one from the Open Quantum Materials Database"}, "values": {"plasma_frequency_eV": 2.78, "rms_fermi_velocity_1e5_m_per_s": 4.41, "resistivity_times_mean_free_path_1e-16_ohm_m2": 31.0, "lowest_plasma_frequency_eV": 2.68, "highest_plasma_frequency_eV": 2.83, "resistivity_times_mean_free_path_along_best_axis_1e-16_ohm_m2": 30.0, "resistivity_times_mean_free_path_along_worst_axis_1e-16_ohm_m2": 33.4}, "ground_state": {"method": "r²SCAN", "program": "dft", "energy_above_hull_meV_per_atom": 14, "magnetic_order": "none"}, "notes_on_the_results": {"notes": ["The plasma frequency is 2.83 eV in the ab plane and 2.68 along c, with a root mean square of 2.78. On their own k-mesh, these sums have 0.21 states per eV and atom at the Fermi level.", "The resistivity times λ is 30.0 × 10⁻¹⁶ Ω m² in the ab plane and 33.4 along c, with a harmonic mean of 31.0."]}, "run_times": {"this_property": ["r²SCAN single point with band energies, 7 runs (16 atoms, 288 k-points): from 10 s (bands at 48 k-points) to 43 s (bands at 225 k-points) on 16 vCPUs, summing to 3.2 min.", "BoltzTraP2, band interpolation and Boltzmann transport, 4 runs (16 atoms, 5 bands): from 4 s (48 irreducible k-points) to 9 s (588 irreducible k-points) on 4 vCPUs (AMD EPYC), summing to 25 s.", "Together these used 53 vCPU-minutes."]}}